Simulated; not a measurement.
{"formula": "FeCo", "space_group": "Pm-3m", "property": "phonon-limited electrical resistivity", "method": {"name": "Harmonic phonons and their coupling to each spin's electrons by linear response in PBEsol, without spin–orbit coupling, and then the Boltzmann equation with the spins held in the ground state's order, whose result our own script scales to the converged plasma energies", "program": "dft", "known_error": "It leaves out magnons and disorder of the spins, and in our tests it gave 0.24 to 0.79 times the measured resistivities of seven magnets that are ordered at 300 K, and Fe's current a polarisation of 21%, against 77% measured in a film (arXiv:2412.20531)."}, "notes": ["The mesh of phonons stands for a supercell 12 Å wide.", "The current is shared between the spins by Ziman's formula, as if only phonons scattered, and no collision flipped a spin.", "Magnons and disorder of the spins are left out. They add to the resistivity and mix the two spins' currents, the more so the nearer the ordering temperature is, which isn't calculated here.", "A magnet's phonons are interpolated plainly, with no correction from the mesh for the Fermi surface, which can put λ a fifth or more off.", "These numbers are for spins that are held in order, which can itself make directions differ. If the real crystal orders only below 300 K, or not at all, then at 300 K its current isn't polarised, and any disordered moments may scatter more than the phonons do.", "It's in PBEsol since the DFT code's linear response in r²SCAN doesn't take magnets.", "The remaining notes are on the crystal's structure and ground state.", "r²SCAN can give a metal moments that are too large, or that the real one lacks, and can choose the wrong order."], "caution": "Some of these results are doubtful; see the notes after them.", "values": {"resistivity_300K_microohm_cm": 2.4, "current_weighted_mean_free_path_300K_nm": 60, "currents_spin_polarisation_towards_the_majority_percent": 94, "carriers_by_spin": {"majority": {"plasma_energy_eV": 5.6, "states_at_fermi_level_per_eV_per_atom": 0.15, "electron_phonon_coupling_lambda": 0.081, "transport_electron_phonon_coupling": 0.076}, "minority": {"plasma_energy_eV": 3.0, "states_at_fermi_level_per_eV_per_atom": 0.63, "electron_phonon_coupling_lambda": 0.66, "transport_electron_phonon_coupling": 0.67}}}, "measured": ["Measured on FeCo (phase not stated): resistivity 7 μΩ cm (nominal 50% Fe, 50% Co alloy (Permendur)).", "Measured on FeCo (phase not stated): resistivity 7 μΩ cm (298 K)."], "structure": {"cell": {"a": 2.838}, "sites": [["Fe", "1a", 0, 0, 0], ["Co", "1b", 0.5, 0.5, 0.5]], "relaxed_in": "r²SCAN", "starting_structure": "a measured one from the Crystallography Open Database"}, "ground_state": {"method": "r²SCAN", "program": "dft", "energy_above_hull_meV_per_atom": 0, "magnetic_order": "ferromagnetic"}, "notes_on_the_results": {"notes": ["The values aren't for the structure given, but for the one to which it relaxes again in PBEsol, where its volume is 3.9% smaller. The moments within its atoms' spheres are 10% smaller than the ground state's, and its net moment is 4.46 μB per formula unit, against the ground state's 4.82.", "Any mean free path isn't scaled to the converged plasma energies, and its convergence wasn't checked. With an eighth of the points on the mesh for the Fermi surface, the resistivity differs by 13%. For any spin that carries much of the current, the full mesh's density of states is within 3% of the converged one. The phonons' own mesh wasn't refined. The phonons were calculated directly at only some of the wavevectors that would double the primitive cell, so an instability there could be missed. They are only interpolated at q = (0.5, 0, 0) and q = (0.5, 0.5, 0) in the reciprocal axes of the cell that is given."]}, "run_times": {"this_property": ["PBEsol single point (2 atoms, 500 k-points, spin-polarised): 1 s on 4 vCPUs (AMD EPYC).", "PBEsol relaxation, 2 runs (2 atoms, spin-polarised): 7 s (4,000 k-points, 5 steps) and 14 s (9,826 k-points, 4 steps) on 4 vCPUs (AMD EPYC).", "PBEsol DFPT electron–phonon coupling with its ground state and Boltzmann resistivity (2 atoms, 1,458 k-points, 54-point q-mesh, 27,648-point fine k- and q-mesh, spin-polarised): 7.1 min on 16 vCPUs (Intel Xeon).", "Together these used 1.9 vCPU-hours."]}}